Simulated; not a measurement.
{"formula": "Ba2Au3ZnGa4", "space_group": "P-4m2", "property": "Mössbauer parameters", "of": {"nucleus": "197Au"}, "method": {"name": "r²SCAN", "program": "dft", "known_error": "Those of linear gold(I) were 11 to 38% too small, and those of square-planar gold(III) up to 1.9 mm/s off, most of all where the measured one is near zero."}, "notes": ["Spin–orbit coupling is left out, which can move the gradients at and beside Au. In our tests it moved some heavy elements' by next to nothing, and Bi's in Bi₂Se₃ by over half.", "The line was fitted to shifts from −1.47 to +2.45 mm/s, so one outside that range may be further off."], "caution": "Some of these results are doubtful; see the notes after them.", "structure": {"cell": {"a": 4.616, "c": 10.614}, "sites": [["Ba", "2g", 0, 0.5, 0.2494], ["Au", "1a", 0, 0, 0], ["Au", "2g", 0, 0.5, 0.6243], ["Zn", "1b", 0.5, 0.5, 0], ["Ga", "1c", 0.5, 0.5, 0.5], ["Ga", "1d", 0, 0, 0.5], ["Ga", "2g", 0, 0.5, 0.8767]], "relaxed_in": "r²SCAN", "starting_structure": "a calculated one from the Alexandria database"}, "values": {"sites": {"Au1": {"isomer_shift_mm_per_s": null, "quadrupole_splitting_mm_per_s": 1.4, "Vzz_1e21_V_per_m2": 13.2, "asymmetry": 0, "Vzz_axis": "along c"}, "Au2": {"isomer_shift_mm_per_s": null, "quadrupole_splitting_mm_per_s": 0.12, "Vzz_1e21_V_per_m2": 1.01, "asymmetry": 0.76, "Vzz_axis": "at right angles to c"}}}, "ground_state": {"method": "r²SCAN", "program": "dft", "energy_above_hull_meV_per_atom": 32, "magnetic_order": "none"}, "notes_on_the_results": {"notes": ["The parameters are for atoms at rest. Velocities are for the γ ray of 77.3 keV. The splitting has the sign of eQVzz, for the ground level's tabulated quadrupole moment Q of +547 mb (Stone, IAEA, INDC(NDS)-0833, 2021). A site's number counts its element's sites in the structure's order.", "At Au1 the isomer shift comes out as +4.04 mm/s.", "At Au2 the isomer shift comes out as +4.66 mm/s.", "At Au2, a coarser mesh of k-points changes the quadrupole splitting by 0.03 mm/s.", "By Löwdin's projections in the DFT code, Au1's d orbitals hold 9.62 electrons, and dxy + dx²−y² − (dxz + dyz)/2 − dz² is 0.00, with z along the axis of Vzz; Au2's d orbitals hold 9.56 electrons, and dxy + dx²−y² − (dxz + dyz)/2 − dz² is +0.01, with z along the axis of Vzz. These counts move charge from anions to cations, so they compare only between sites with like neighbours, and to about 0.03 electron. A positive imbalance makes Vzz more positive, but uneven p orbitals, which aren't counted, often outweigh it.", "The isomer shift is against a source in Pt, from the density at the nucleus by a straight line that is fitted to the measured shifts of 12 sites. It misses those by nearly a fifth of their range, so the shift isn't given as a value."]}, "run_times": {"this_property": ["r²SCAN single point with electric field gradients (10 atoms, 1,690 k-points): 98 s on 4 vCPUs (Intel Xeon).", "r²SCAN single point with electric field gradients on a coarser k-mesh as a check (10 atoms, 784 k-points): 27 s on 4 vCPUs (Intel Xeon).", "r²SCAN single point (10 atoms, 384 k-points): 40 s on 4 vCPUs (AMD EPYC).", "Together these used 11 vCPU-minutes."]}}